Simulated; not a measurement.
{"material": "amorphous SiO₂/largely crystalline HfO₂ with an oxide layer of 50% Ge and 50% In", "family": "dipole layers between amorphous silica and largely crystalline hafnia", "design": {"dopant": "In", "codopant": "Ge", "share": 50}, "added_cations_1e14_per_cm2": {"Ge": 3.63, "In": 3.63}, "method": "Learned potentials made this structure. NEP89 quenched the two films, and PET-MAD relaxed them, and then, with every mass set to 25 u, melted the middle of the stack at 5000 K, held it at 3200 K for 4.5 ps, cooled it to 1400 K in 9 ps and then to 100 K, and relaxed it. r²SCAN at 500 eV (PAW, Γ point, dipole correction) then relaxed it for up to 12 steps, towards 0.12 eV/Å. Atoms tagged 0 stayed where the potentials put them, and those tagged 2 moved as one body. The undoped stacks' and crystalline oxides' values were calculated beforehand in the DFT code, with the same PAW files. A threshold shift is the vacuum step of a blank, which is the same stack with a layer of HfO₂, less this stack's.", "check_against_measurements": "This method missed its check: for six elements, differences between mean shifts were 0.32 V off, where 0.25 was allowed and predicting no change gives 0.44. That supports a large change's direction, and not its size. The other quantities are unchecked. No measured shift was compared for Ge. No measured shift was compared for In.", "limits": "There is no silicon channel, gate metal or fixed charge, and the layer was put at the interface by hand. The potentials have no explicit long-range electrostatics. PET-MAD's energies favour large dipoles more than r²SCAN's do, so it probably exaggerates differences between layers. The slab's free faces can set its gap. The melt's height is fixed by an assumed volume for each oxide, which the added thickness mostly repeats.", "note": "This is one small glass. Its step scatters from glass to glass by 0.6 to 1.2 V, depending on the layer, so only the mean of many is a prediction. A state's shares are as the DFT code divides it among the atoms, and another division would give other shares.", "zero_of_the_shifts": "The blank only adds HfO₂ to HfO₂, which should shift nothing, yet its vacuum step lies 0.26 ± 0.05 V from that of the stack with no layer, for an unknown cause. So the zero of these shifts is unsure by about that much, and those from the blank were mostly more negative than the measured ones. This layer's mean shift is negative from the blank and positive from the stack with no layer, so the calculation doesn't show which way it moves a threshold.", "threshold_shift_of_all_cells_V": {"mean": -0.031, "standard_error": 0.067, "cells": 126, "mean_from_the_stack_with_no_layer": 0.234}, "r2SCAN": {"vacuum_step_hafnia_less_silica_eV": -1.283, "slab_gap_eV": 2.92, "highest_filled_state_shares": {"O": 0.94, "Si": 0.0, "Hf": 0.05, "In": 0.01, "Ge": 0.0}, "lowest_empty_state_shares": {"O": 0.54, "Si": 0.03, "Hf": 0.03, "In": 0.27, "Ge": 0.13}, "threshold_shift_V": -0.546, "largest_force_left_eV_per_angstrom": 0.119, "dopants": {"Ge": {"effective_coordination_number": 4.02, "oxygen_bond_angstrom": 1.78, "share_of_its_oxygens_on_Si": 0.2, "share_of_its_oxygens_on_Hf": 0.67}, "In": {"effective_coordination_number": 4.53, "oxygen_bond_angstrom": 2.094, "share_of_its_oxygens_on_Si": 0.41, "share_of_its_oxygens_on_Hf": 0.53}}, "Si_O_Si_bridges": 40, "oxygens_on_one_Si": 16, "O_O_bonds": 0}, "structure_from_the_learned_potentials": {"cell_angstrom": [10.5, 10.5, 29.0], "elements": "O O Si O O Si O O O O Si Si O Si O O Si Si Si O Si O O O Si Si O O O O Si Si O O O O Si O O O O O Si O Si Si O Si O O O O Si O O O O O O O O Si O Si Si Si O O Si O O O O O Hf O O O O O O Hf Hf Hf Hf O Hf Hf O O O O O O O Hf O Hf O O O O O O Hf O Hf Hf O O Hf O Hf O O O O O Hf Hf Hf O O Hf O O O Hf O O O Hf Hf O O Hf O O O O Hf Hf O O O O O In O Ge O O O Ge O Ge O In In O O O O In O Ge", "tags": "1001110011011110011100101001010001101000000101000011000101100111111101012112212121111221111122222121122112221122212211111111222211122122121122221111111111111111111111", "positions_angstrom": [[6.128, 6.005, 16.636], [4.109, 6.675, 7.382], [1.584, 4.051, 7.906], [4.663, 6.858, 14.065], [5.768, 5.189, 11.884], [2.275, 5.619, 10.43], [2.352, 7.379, 5.629], [8.678, 5.124, 7.523], [3.337, 1.308, 10.229], [8.714, 3.596, 9.597], [1.629, 8.667, 6.35], [10.355, 6.798, 13.881], [0.611, 7.568, 12.663], [1.938, 8.549, 9.592], [5.25, 1.532, 12.046], [1.655, 8.47, 7.976], [7.398, 9.168, 8.439], [0.481, 9.125, 12.3], [8.824, 10.296, 10.74], [6.196, 3.04, 16.318], [3.836, 0.393, 6.207], [2.869, 3.189, 7.438], [6.178, 9.501, 12.32], [0.127, 3.354, 7.741], [3.439, 0.403, 16.649], [7.943, 5.652, 6.159], [7.91, 9.407, 5.339], [1.183, 9.366, 10.839], [6.96, 10.434, 7.518], [1.661, 7.033, 10.029], [5.672, 6.67, 7.802], [6.789, 10.482, 5.898], [5.194, 10.15, 5.657], [3.414, 9.213, 9.609], [9.845, 0.821, 10.128], [5.534, 3.272, 6.564], [10.284, 0.08, 14.928], [0.074, 8.82, 5.862], [6.182, 8.06, 8.498], [6.534, 6.389, 6.471], [7.602, 4.289, 5.286], [2.514, 9.981, 5.955], [3.943, 3.288, 6.208], [5.588, 0.077, 9.915], [9.007, 8.393, 6.064], [6.122, 0.322, 11.442], [3.984, 0.674, 7.813], [2.973, 6.073, 6.376], [8.116, 2.613, 7.189], [3.692, 1.853, 5.454], [1.364, 3.601, 13.99], [1.765, 4.41, 9.481], [9.042, 3.619, 8.037], [3.614, 4.779, 5.554], [7.008, 1.477, 5.253], [3.864, 5.838, 10.282], [8.846, 6.849, 5.512], [9.937, 0.867, 18.227], [4.96, 3.393, 10.184], [8.65, 8.45, 7.663], [5.913, 5.393, 8.77], [4.062, 0.163, 9.339], [7.962, 9.275, 9.906], [1.703, 3.65, 12.449], [4.163, 2.35, 11.154], [5.228, 4.988, 10.285], [3.193, 3.058, 12.186], [1.861, 5.204, 11.934], [7.038, 2.917, 6.023], [7.699, 0.869, 11.336], [1.665, 5.462, 7.128], [8.952, 3.548, 15.493], [0.538, 6.037, 23.74], [3.823, 5.988, 19.958], [2.827, 4.095, 19.514], [8.179, 7.778, 21.732], [5.458, 0.782, 21.927], [9.406, 3.975, 18.047], [8.223, 2.526, 23.686], [9.247, 5.864, 19.917], [0.533, 2.537, 23.746], [7.574, 4.481, 16.702], [5.795, 9.765, 18.622], [3.01, 7.908, 19.501], [8.547, 8.005, 16.328], [0.531, 9.539, 23.747], [6.931, 4.277, 23.313], [8.071, 7.848, 19.649], [4.221, 9.584, 20.066], [4.202, 4.378, 14.83], [9.634, 7.824, 18.179], [6.945, 0.871, 18.347], [8.179, 4.275, 21.728], [8.223, 9.523, 23.692], [5.458, 4.282, 21.923], [1.681, 7.788, 23.318], [0.208, 0.785, 21.93], [2.876, 0.815, 19.528], [2.929, 7.794, 21.731], [1.725, 9.597, 19.778], [3.954, 2.478, 20.148], [8.179, 0.774, 21.734], [5.458, 7.786, 21.925], [9.059, 2.608, 20.162], [9.274, 2.53, 11.094], [0.206, 7.787, 21.931], [4.343, 2.533, 22.212], [6.929, 7.778, 23.316], [4.31, 0.652, 18.048], [4.063, 9.735, 15.781], [1.679, 0.787, 23.321], [8.228, 6.022, 23.686], [9.594, 2.532, 22.215], [6.995, 9.57, 20.165], [5.782, 2.531, 23.74], [2.974, 9.539, 23.691], [7.219, 8.521, 17.835], [1.166, 4.423, 16.882], [0.161, 5.909, 18.017], [0.388, 9.481, 18.248], [0.279, 2.542, 17.25], [2.02, 0.097, 17.426], [8.919, 6.079, 16.611], [8.376, 0.716, 19.608], [2.93, 4.285, 21.727], [2.979, 6.037, 23.682], [2.976, 2.54, 23.689], [9.596, 6.031, 22.214], [1.583, 7.532, 18.148], [8.813, 0.316, 14.347], [6.614, 6.656, 19.888], [9.592, 9.534, 22.218], [6.928, 0.777, 23.318], [9.543, 9.536, 20.017], [5.786, 6.031, 23.737], [4.346, 6.034, 22.209], [1.22, 5.183, 19.493], [0.208, 4.282, 21.929], [4.483, 7.963, 18.029], [6.88, 8.594, 15.324], [1.684, 4.285, 23.316], [4.342, 9.535, 22.216], [5.781, 9.53, 23.744], [2.929, 0.791, 21.734], [8.253, 3.127, 12.651], [3.966, 4.256, 17.732], [9.09, 7.738, 14.306], [5.037, 7.862, 15.872], [0.382, 1.405, 15.638], [4.523, 3.298, 16.295], [1.718, 2.421, 18.799], [7.036, 5.003, 14.378], [9.366, 9.386, 11.967], [5.456, 5.386, 13.66], [0.584, 2.882, 11.607], [8.611, 4.196, 13.919], [3.442, 1.93, 16.004], [7.706, 9.298, 13.595], [5.408, 5.839, 18.537], [9.725, 5.404, 13.32], [7.003, 4.246, 18.748], [0.899, 6.629, 15.11], [0.742, 10.036, 13.637], [2.142, 5.02, 15.143], [10.146, 9.418, 16.169], [8.47, 4.233, 19.711]]}, "structure_after_r2SCAN": {"cell_angstrom": [10.5, 10.5, 29.0], "elements": "O O Si O O Si O O O O Si Si O Si O O Si Si Si O Si O O O Si Si O O O O Si Si O O O O Si O O O O O Si O Si Si O Si O O O O Si O O O O O O O O Si O Si Si Si O O Si O O O O O Hf O O O O O O Hf Hf Hf Hf O Hf Hf O O O O O O O Hf O Hf O O O O O O Hf O Hf Hf O O Hf O Hf O O O O O Hf Hf Hf O O Hf O O O Hf O O O Hf Hf O O Hf O O O O Hf Hf O O O O O In O Ge O O O Ge O Ge O In In O O O O In O Ge", "tags": "1001110011011110011100101001010001101000000101000011000101100111111101012112212121111221111122222121122112221122212211111111222211122122121122221111111111111111111111", "positions_angstrom": [[6.436, 6.134, 16.484], [4.109, 6.675, 7.382], [1.584, 4.051, 7.906], [4.912, 6.995, 13.957], [5.905, 5.248, 11.805], [2.322, 5.637, 10.411], [2.352, 7.379, 5.629], [8.678, 5.124, 7.523], [3.431, 1.275, 10.256], [8.745, 3.621, 9.602], [1.629, 8.667, 6.35], [10.578, 6.912, 13.747], [0.848, 7.709, 12.561], [2.04, 8.562, 9.552], [5.382, 1.568, 12.024], [1.655, 8.47, 7.976], [7.398, 9.168, 8.439], [0.669, 9.26, 12.205], [8.936, 10.33, 10.632], [6.514, 3.183, 16.148], [3.836, 0.393, 6.207], [2.869, 3.189, 7.438], [6.363, 9.565, 12.319], [0.127, 3.354, 7.741], [3.808, 0.567, 16.499], [7.943, 5.652, 6.159], [7.91, 9.407, 5.339], [1.326, 9.478, 10.73], [6.96, 10.434, 7.518], [1.735, 7.065, 10.025], [5.672, 6.67, 7.802], [6.789, 10.482, 5.898], [5.194, 10.15, 5.657], [3.539, 9.174, 9.542], [9.911, 0.858, 9.953], [5.534, 3.272, 6.564], [10.569, 0.247, 14.823], [0.074, 8.82, 5.862], [6.182, 8.06, 8.498], [6.534, 6.389, 6.471], [7.602, 4.289, 5.286], [2.514, 9.981, 5.955], [3.943, 3.288, 6.208], [5.682, 0.086, 9.898], [9.007, 8.393, 6.064], [6.246, 0.36, 11.415], [3.984, 0.674, 7.813], [2.973, 6.073, 6.376], [8.116, 2.613, 7.189], [3.692, 1.853, 5.454], [1.514, 3.678, 13.987], [1.784, 4.43, 9.474], [9.042, 3.619, 8.037], [3.614, 4.779, 5.554], [7.008, 1.477, 5.253], [3.909, 5.833, 10.284], [8.846, 6.849, 5.512], [10.347, 1.032, 18.11], [5.017, 3.399, 10.17], [8.65, 8.45, 7.663], [5.913, 5.393, 8.77], [4.146, 0.154, 9.33], [8.022, 9.288, 9.888], [1.809, 3.658, 12.438], [4.258, 2.345, 11.148], [5.278, 4.995, 10.271], [3.292, 3.063, 12.175], [1.938, 5.214, 11.919], [7.038, 2.917, 6.023], [7.826, 0.914, 11.265], [1.665, 5.462, 7.128], [9.237, 3.716, 15.341], [0.957, 6.208, 23.591], [4.217, 6.154, 19.816], [3.209, 4.259, 19.38], [8.597, 7.949, 21.582], [5.876, 0.954, 21.777], [9.789, 4.106, 17.912], [8.641, 2.697, 23.536], [9.64, 6.018, 19.752], [0.951, 2.708, 23.596], [7.894, 4.619, 16.573], [6.199, 9.933, 18.453], [3.4, 8.086, 19.363], [8.893, 8.146, 16.218], [0.95, 9.71, 23.597], [7.349, 4.448, 23.164], [8.45, 7.992, 19.512], [4.63, 9.762, 19.914], [4.469, 4.502, 14.678], [10.018, 7.985, 18.034], [7.387, 0.998, 18.139], [8.597, 4.446, 21.578], [8.641, 9.694, 23.542], [5.876, 4.453, 21.774], [2.099, 7.959, 23.168], [0.626, 0.956, 21.78], [3.292, 0.984, 19.386], [3.347, 7.965, 21.581], [2.128, 9.772, 19.636], [4.362, 2.646, 19.994], [8.597, 0.945, 21.584], [5.876, 7.956, 21.776], [9.444, 2.766, 20.02], [9.394, 2.536, 11.04], [0.624, 7.958, 21.781], [4.761, 2.704, 22.063], [7.347, 7.949, 23.166], [4.706, 0.823, 17.88], [4.436, 9.909, 15.622], [2.097, 0.958, 23.171], [8.646, 6.193, 23.537], [10.012, 2.703, 22.065], [7.385, 9.743, 20.007], [6.2, 2.702, 23.591], [3.392, 9.71, 23.541], [7.575, 8.616, 17.728], [1.549, 4.596, 16.768], [0.533, 6.065, 17.891], [0.779, 9.633, 18.115], [0.669, 2.695, 17.133], [2.404, 0.245, 17.283], [9.224, 6.221, 16.538], [8.774, 0.874, 19.455], [3.348, 4.456, 21.578], [3.397, 6.208, 23.532], [3.395, 2.711, 23.539], [10.014, 6.202, 22.064], [1.963, 7.699, 18.027], [9.089, 0.502, 14.268], [7.014, 6.78, 19.782], [10.01, 9.705, 22.068], [7.346, 0.948, 23.168], [9.942, 9.692, 19.872], [6.204, 6.202, 23.588], [4.764, 6.205, 22.059], [1.607, 5.352, 19.358], [0.626, 4.453, 21.78], [4.854, 8.133, 17.891], [7.19, 8.769, 15.277], [2.102, 4.456, 23.166], [4.76, 9.706, 22.066], [6.199, 9.701, 23.594], [3.347, 0.962, 21.584], [8.391, 3.22, 12.564], [4.323, 4.422, 17.59], [9.337, 7.871, 14.192], [5.351, 8.004, 15.737], [0.709, 1.545, 15.527], [4.846, 3.456, 16.163], [2.118, 2.584, 18.669], [7.293, 5.172, 14.232], [9.544, 9.498, 11.886], [5.683, 5.504, 13.571], [0.693, 2.862, 11.616], [8.834, 4.328, 13.772], [3.754, 2.102, 15.876], [7.952, 9.495, 13.546], [5.795, 6.014, 18.41], [9.92, 5.547, 13.15], [7.372, 4.382, 18.616], [1.122, 6.728, 14.974], [0.977, 10.195, 13.502], [2.417, 5.162, 14.972], [10.475, 9.576, 16.04], [8.852, 4.388, 19.566]]}, "run_times": ["melt and quench of 2 cells with the learned potential PET-MAD, 64 runs (166 atoms): 2,093 to 8,731 s each on 4 vCPUs (AMD EPYC, Intel Xeon).", "r²SCAN relaxation, 128 runs (166 atoms): 123 to 1,197 s each on 16 vCPUs (AMD EPYC, Intel Xeon).", "HSE06 single point, 4 runs (166 atoms): 577 to 977 s each on 16 vCPUs (AMD EPYC, Intel Xeon)."]}